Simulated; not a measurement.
{"material": "Ag(001) on Si₃N₄(0001) (α-silicon nitride structure)", "family": "metal films on covalent crystals", "design": {"metal": "Ag(001)", "substrate": "alpha-Si3N4(0001)"}, "interface": "Ag(001) on Si₃N₄(0001) (α-silicon nitride structure)", "metal_structure": "fcc", "model": "A clean film on a clean face, at 0 K. It is strained to a common cell with at least six of its atoms to a layer, and never to a smaller one or a multiple of that, even where the two lattices match, so it usually meets the face at many different sites. The work of adhesion is the work to part them, or twice the metal's surface energy if that is less. The contact angle follows from it by the Young–Dupré equation.", "method": "r²SCAN+rVV10 with PAW at 450 eV, in the DFT code. The learned potential PET-MAD searched for the face's reconstruction and the film's placing, and DFT relaxed the lowest that it found, with the ceramic's lower half held and the film's outer layers rigid. There is no dipole correction. Each material's crystal and surface energy, and an insulator's band edges, were calculated once beforehand, and aren't among this design's timed runs.", "check_against_measurements": {"summary": "This method failed its check. The work of adhesion was compared with published wetting, mostly read at second hand. Nearly all is of liquid drops, whose works were divided by 0.78, the median ratio of the liquids' measured tensions to the calculated surface energies. On 27 pairs, changes were 0.65 J/m² off, where 0.45 was allowed and predicting none gives 0.61, and the values were 0.7 J/m² too high on average, perhaps because the measured faces were oxidised. Changes of metal on one crystal were 0.44 off, against 0.70, and changes of crystal 0.92, against 0.36. The angle was not scored, and the height and the barrier are unchecked. Only six of the listed crystals were compared, and no film of Sb, Bi or a compound.", "properties": {}}, "warnings": ["To fit the cell, the film is strained by over 7% in one direction, far more than a thick film would hold. The work to part is that strained film's, while the metal's surface energy, which sets the contact angle and caps the work of adhesion, is the unstrained one."], "work_of_adhesion_J_per_m2": 0.89, "work_to_part_J_per_m2": 0.89, "work_to_part_before_sides_relax_J_per_m2": 2.09, "work_to_part_by_PET_MAD_J_per_m2": 0.61, "given_back_as_sides_relax_J_per_m2": {"film": 0.07, "ceramic": 1.14}, "contact_angle_degrees": 108, "metal_surface_energy_J_per_m2": 1.29, "ceramic_surface_energy_mean_of_both_faces_J_per_m2": 2.71, "first_layer_above_highest_ceramic_atom_angstrom": 1.77, "first_layer_to_nearest_ceramic_atom": {"Ag–N": {"least_angstrom": 2.26, "mean_angstrom": 2.47, "film_atoms": 12, "film_atoms_near_the_least": 10, "near_means_within_angstrom": 0.35}, "Ag–Si": {"least_angstrom": 2.46, "mean_angstrom": 2.81, "film_atoms": 12, "film_atoms_near_the_least": 7, "near_means_within_angstrom": 0.35}}, "in_the_top_angstrom_of_a_cell_of_the_bare_face": "4 N and 3 Si", "area_angstrom2": 103.8, "film_principal_strains": [0.0968, -0.0501], "angle_as_laid_between_film_shortest_in_plane_bond_and_face_shortest_repeat_degrees": 10.9, "k_mesh": [3, 2, 1], "electron_barrier_with_HSE06_edges_eV": 4.0, "ceramic_HSE06_gap_on_its_mesh_eV": 6.14, "barrier_range_over_the_middle_atoms_eV": 0.64, "barrier_definition": "The bulk's HSE06 conduction edge, lined up on the electrostatic potential at the slab's middle atoms, less the slab's r²SCAN+rVV10 Fermi level. The range is the span of those atoms' line-ups. That span is between single sites of a thin, relaxed slab, and isn't the mean's error. In 173 test designs the innermost atoms alone moved the mean by at most about 0.25 eV.", "bulk_HSE06_and_r2SCAN_edges_seconds_on_16_CPUs": 224, "crystals": ["Si₃N₄ is indexed in P31c, with a = 7.742 Å, c = 5.614 Å, as DFT relaxed it. It started from the Materials Project's entry mp-2245, which PET-MAD relaxed first."], "structure_relaxed_by_PET_MAD": {"cell_angstrom": [[-3.871, 6.705, 0.0], [-11.613, -6.705, 0.0], [0.0, 0.0, 29.271]], "elements": ["N", "N", "N", "N", "N", "N", "Si", "Si", "Si", "Si", "Si", "Si", "N", "N", "N", "N", "Si", "Si", "Si", "Si", "Si", "Si", "N", "N", "N", "N", "N", "N", "N", "N", "N", "N", "N", "N", "Si", "Si", "Si", "Si", "Si", "Si", "N", "N", "N", "N", "Si", "Si", "Si", "Si", "Si", "Si", "N", "N", "N", "N", "N", "N", "N", "N", "N", "N", "N", "N", "Si", "Si", "Si", "Si", "Si", "Si", "N", "N", "N", "N", "Si", "Si", "Si", "Si", "Si", "Si", "N", "N", "N", "N", "N", "N", "N", "N", "N", "N", "N", "N", "Si", "Si", "Si", "Si", "Si", "Si", "N", "N", "N", "N", "Si", "Si", "Si", "Si", "Si", "Si", "N", "N", "N", "N", "N", "N", "Ag", "Ag", "Ag", "Ag", "Ag", "Ag", "Ag", "Ag", "Ag", "Ag", "Ag", "Ag", "Ag", "Ag", "Ag", "Ag", "Ag", "Ag", "Ag", "Ag", "Ag", "Ag", "Ag", "Ag", "Ag", "Ag", "Ag", "Ag", "Ag", "Ag", "Ag", "Ag", "Ag", "Ag", "Ag", "Ag", "Ag", "Ag", "Ag", "Ag", "Ag", "Ag", "Ag", "Ag", "Ag", "Ag", "Ag", "Ag"], "positions_angstrom": [[-5.569, 2.568, 6.002], [-9.44, -4.137, 6.002], [-2.764, 0.285, 5.84], [-10.506, 0.285, 5.84], [-2.72, 3.748, 5.825], [-6.591, -2.956, 5.825], [-1.308, 0.948, 6.092], [-9.05, 0.948, 6.092], [-4.232, 3.606, 6.315], [-8.103, -3.099, 6.315], [-6.131, 0.968, 6.135], [-10.002, -5.737, 6.135], [-11.434, -6.125, 5.5], [-7.563, 0.58, 5.5], [-3.931, -2.194, 6.773], [-11.673, -2.194, 6.773], [-5.474, -2.934, 7.065], [-13.216, -2.934, 7.065], [-3.62, -0.48, 7.026], [-11.362, -0.48, 7.026], [-6.5, 3.534, 7.199], [-10.371, -3.171, 7.199], [-5.12, 4.563, 7.389], [-8.992, -2.142, 7.389], [-8.894, 2.123, 7.353], [-12.765, -4.582, 7.353], [-5.298, 0.027, 7.271], [-13.04, 0.027, 7.271], [-6.613, 2.628, 8.675], [-10.484, -4.077, 8.675], [-6.037, -2.318, 8.635], [-13.779, -2.318, 8.635], [-2.866, -0.332, 8.647], [-10.608, -0.332, 8.647], [-8.056, 1.694, 8.775], [-11.927, -5.011, 8.775], [-6.098, -0.595, 8.722], [-13.84, -0.595, 8.722], [-5.188, 5.599, 8.76], [-9.059, -1.106, 8.76], [-15.472, -0.001, 8.706], [-7.729, -0.001, 8.706], [-3.873, 2.236, 9.574], [-7.744, -4.469, 9.574], [-3.649, 0.549, 9.915], [-11.391, 0.549, 9.915], [-2.522, 3.27, 9.915], [-6.393, -3.435, 9.915], [-5.442, 2.886, 9.915], [-9.313, -3.819, 9.915], [-1.242, 2.114, 10.137], [-8.985, 2.114, 10.137], [-5.29, 0.019, 10.137], [-13.032, 0.019, 10.137], [-5.081, 4.572, 10.137], [-8.952, -2.133, 10.137], [-6.022, 2.305, 11.486], [-9.944, -4.391, 11.439], [-2.857, 0.309, 11.476], [-10.561, 0.3, 11.389], [-2.712, 4.094, 11.427], [-6.564, -2.609, 11.455], [-1.325, 1.119, 11.563], [-9.047, 1.116, 11.542], [-4.19, 4.983, 11.575], [-8.049, -1.708, 11.572], [-6.085, 0.565, 11.589], [-13.87, 0.586, 11.555], [-0.013, -0.013, 11.584], [-7.726, -0.004, 11.567], [-7.691, 4.464, 12.511], [-11.613, -2.216, 12.341], [-5.419, -2.872, 12.747], [-13.173, -2.854, 12.692], [-3.592, -0.551, 12.816], [-11.388, -0.536, 12.636], [-6.371, 3.391, 12.821], [-10.283, -3.261, 12.714], [-5.041, 4.519, 13.004], [-8.974, -2.156, 12.952], [-8.984, 2.136, 12.905], [-12.836, -4.546, 12.91], [-5.264, -0.041, 12.992], [-12.987, 0.061, 12.919], [-6.73, 2.479, 14.326], [-10.575, -4.004, 14.274], [-6.006, -2.298, 14.307], [-13.807, -2.184, 14.172], [-2.614, -0.346, 14.314], [-10.511, -0.204, 14.062], [-8.248, 1.575, 14.367], [-12.002, -4.946, 14.382], [-6.134, -0.574, 14.435], [-13.696, -0.437, 14.432], [-4.938, 5.521, 14.445], [-9.107, -1.154, 14.377], [-3.752, 6.81, 14.478], [-7.789, -0.072, 14.387], [-3.937, 2.134, 14.874], [-11.804, 2.451, 15.183], [-2.853, 0.922, 15.467], [-11.217, 0.834, 15.235], [-3.081, 3.562, 15.273], [-6.476, -3.377, 15.579], [-5.531, 1.914, 15.432], [-9.511, -3.68, 15.603], [-1.558, 2.12, 15.635], [-9.488, 1.778, 15.588], [-5.513, 0.236, 15.801], [-12.653, -0.023, 15.738], [-4.436, 4.563, 15.81], [-9.255, -2.015, 15.836], [-9.629, 1.05, 17.742], [-11.453, 4.606, 17.534], [-12.732, 1.61, 17.688], [-13.525, -1.186, 17.55], [-14.558, 5.107, 17.554], [-15.404, 2.311, 17.455], [-16.452, -0.547, 17.546], [-17.42, -3.305, 17.462], [-18.309, 2.784, 17.83], [-19.288, -0.08, 17.548], [-8.728, 3.885, 17.644], [-10.634, 7.397, 17.673], [-7.707, 2.255, 19.694], [-9.631, 5.616, 19.666], [-10.691, 2.814, 19.658], [-11.563, -0.006, 19.667], [-12.511, 6.122, 19.683], [-13.556, 3.382, 19.631], [-14.534, 0.56, 19.64], [-15.446, -2.167, 19.672], [-16.4, 3.929, 19.654], [-17.366, 1.02, 19.676], [-18.369, -1.716, 19.634], [-20.292, 1.713, 19.644], [-9.644, 1.123, 21.734], [-11.579, 4.475, 21.734], [-12.547, 1.681, 21.734], [-13.515, -1.112, 21.734], [-14.483, 5.034, 21.734], [-15.45, 2.24, 21.734], [-16.418, -0.554, 21.734], [-17.386, -3.347, 21.734], [-18.354, 2.799, 21.734], [-19.322, 0.005, 21.734], [-8.676, 3.916, 21.734], [-10.612, 7.269, 21.734], [-7.708, 2.24, 23.771], [-9.644, 5.593, 23.771], [-10.612, 2.799, 23.771], [-11.579, 0.005, 23.771], [-12.547, 6.151, 23.771], [-13.515, 3.358, 23.771], [-14.483, 0.564, 23.771], [-15.45, -2.23, 23.771], [-16.418, 3.916, 23.771], [-17.386, 1.123, 23.771], [-18.354, -1.671, 23.771], [-20.289, 1.681, 23.771]]}, "structure_relaxed_by_DFT": {"cell_angstrom": [[-3.871, 6.705, 0.0], [-11.613, -6.705, 0.0], [0.0, 0.0, 29.271]], "elements": ["N", "N", "N", "N", "N", "N", "Si", "Si", "Si", "Si", "Si", "Si", "N", "N", "N", "N", "Si", "Si", "Si", "Si", "Si", "Si", "N", "N", "N", "N", "N", "N", "N", "N", "N", "N", "N", "N", "Si", "Si", "Si", "Si", "Si", "Si", "N", "N", "N", "N", "Si", "Si", "Si", "Si", "Si", "Si", "N", "N", "N", "N", "N", "N", "N", "N", "N", "N", "N", "N", "Si", "Si", "Si", "Si", "Si", "Si", "N", "N", "N", "N", "Si", "Si", "Si", "Si", "Si", "Si", "N", "N", "N", "N", "N", "N", "N", "N", "N", "N", "N", "N", "Si", "Si", "Si", "Si", "Si", "Si", "N", "N", "N", "N", "Si", "Si", "Si", "Si", "Si", "Si", "N", "N", "N", "N", "N", "N", "Ag", "Ag", "Ag", "Ag", "Ag", "Ag", "Ag", "Ag", "Ag", "Ag", "Ag", "Ag", "Ag", "Ag", "Ag", "Ag", "Ag", "Ag", "Ag", "Ag", "Ag", "Ag", "Ag", "Ag", "Ag", "Ag", "Ag", "Ag", "Ag", "Ag", "Ag", "Ag", "Ag", "Ag", "Ag", "Ag", "Ag", "Ag", "Ag", "Ag", "Ag", "Ag", "Ag", "Ag", "Ag", "Ag", "Ag", "Ag"], "positions_angstrom": [[-5.569, 2.568, 6.002], [-9.44, -4.137, 6.002], [-2.764, 0.285, 5.84], [-10.506, 0.285, 5.84], [-2.72, 3.748, 5.825], [-6.591, -2.956, 5.825], [-1.308, 0.948, 6.092], [-9.05, 0.948, 6.092], [-4.232, 3.606, 6.315], [-8.103, -3.099, 6.315], [-6.131, 0.968, 6.135], [-10.002, -5.737, 6.135], [-11.434, -6.125, 5.5], [-7.563, 0.58, 5.5], [-3.931, -2.194, 6.773], [-11.673, -2.194, 6.773], [-5.474, -2.934, 7.065], [-13.216, -2.934, 7.065], [-3.62, -0.48, 7.026], [-11.362, -0.48, 7.026], [-6.5, 3.534, 7.199], [-10.371, -3.171, 7.199], [-5.12, 4.563, 7.389], [-8.992, -2.142, 7.389], [-8.894, 2.123, 7.353], [-12.765, -4.582, 7.353], [-5.298, 0.027, 7.271], [-13.04, 0.027, 7.271], [-6.613, 2.628, 8.675], [-10.484, -4.077, 8.675], [-6.037, -2.318, 8.635], [-13.779, -2.318, 8.635], [-2.866, -0.332, 8.647], [-10.608, -0.332, 8.647], [-8.056, 1.694, 8.775], [-11.927, -5.011, 8.775], [-6.098, -0.595, 8.722], [-13.84, -0.595, 8.722], [-5.188, 5.599, 8.76], [-9.059, -1.106, 8.76], [-15.472, -0.001, 8.706], [-7.729, -0.001, 8.706], [-3.873, 2.236, 9.574], [-7.744, -4.469, 9.574], [-3.649, 0.549, 9.915], [-11.391, 0.549, 9.915], [-2.522, 3.27, 9.915], [-6.393, -3.435, 9.915], [-5.442, 2.886, 9.915], [-9.313, -3.819, 9.915], [-1.242, 2.114, 10.137], [-8.985, 2.114, 10.137], [-5.29, 0.019, 10.137], [-13.032, 0.019, 10.137], [-5.081, 4.572, 10.137], [-8.952, -2.133, 10.137], [-6.026, 2.302, 11.483], [-9.952, -4.393, 11.433], [-2.856, 0.303, 11.474], [-10.558, 0.293, 11.38], [-2.713, 4.101, 11.417], [-6.562, -2.608, 11.452], [-1.328, 1.12, 11.559], [-9.047, 1.113, 11.537], [-4.194, 4.984, 11.572], [-8.05, -1.711, 11.568], [-6.083, 0.561, 11.588], [-13.872, 0.585, 11.55], [-0.016, -0.012, 11.586], [-7.726, -0.006, 11.564], [-7.691, 4.46, 12.511], [-11.616, -2.218, 12.322], [-5.419, -2.876, 12.743], [-13.174, -2.85, 12.674], [-3.586, -0.557, 12.816], [-11.392, -0.542, 12.618], [-6.374, 3.386, 12.818], [-10.289, -3.261, 12.703], [-5.042, 4.512, 12.997], [-8.972, -2.167, 12.946], [-8.988, 2.132, 12.897], [-12.845, -4.542, 12.902], [-5.26, -0.048, 12.986], [-12.986, 0.068, 12.912], [-6.736, 2.474, 14.318], [-10.588, -3.999, 14.263], [-5.994, -2.306, 14.308], [-13.818, -2.176, 14.144], [-2.605, -0.354, 14.312], [-10.511, -0.208, 14.035], [-8.254, 1.564, 14.352], [-12.016, -4.935, 14.373], [-6.132, -0.582, 14.422], [-13.692, -0.432, 14.427], [-4.928, 5.508, 14.441], [-9.109, -1.155, 14.36], [-3.757, 6.818, 14.489], [-7.786, -0.079, 14.37], [-3.944, 2.104, 14.846], [-11.814, 2.465, 15.179], [-2.862, 0.904, 15.48], [-11.214, 0.852, 15.176], [-3.059, 3.52, 15.22], [-6.472, -3.378, 15.596], [-5.532, 1.902, 15.421], [-9.53, -3.667, 15.594], [-1.594, 2.166, 15.603], [-9.516, 1.746, 15.552], [-5.524, 0.229, 15.791], [-12.635, -0.015, 15.71], [-4.416, 4.527, 15.786], [-9.272, -2.002, 15.821], [-9.556, 1.097, 17.74], [-11.424, 4.657, 17.487], [-12.748, 1.612, 17.651], [-13.452, -1.173, 17.545], [-14.495, 5.148, 17.577], [-15.407, 2.362, 17.443], [-16.378, -0.563, 17.522], [-17.402, -3.293, 17.43], [-18.28, 2.806, 17.84], [-19.246, -0.063, 17.558], [-8.722, 3.929, 17.641], [-10.598, 7.403, 17.665], [-7.681, 2.275, 19.633], [-9.63, 5.624, 19.624], [-10.7, 2.826, 19.592], [-11.557, 0.028, 19.617], [-12.5, 6.127, 19.628], [-13.546, 3.38, 19.585], [-14.534, 0.564, 19.574], [-15.434, -2.159, 19.631], [-16.371, 3.945, 19.613], [-17.352, 1.015, 19.612], [-18.361, -1.715, 19.587], [-20.276, 1.725, 19.59], [-9.646, 1.126, 21.62], [-11.581, 4.479, 21.62], [-12.549, 1.685, 21.62], [-13.517, -1.109, 21.62], [-14.484, 5.037, 21.62], [-15.452, 2.244, 21.62], [-16.42, -0.55, 21.62], [-17.388, -3.344, 21.62], [-18.356, 2.802, 21.62], [-19.323, 0.009, 21.62], [-8.678, 3.92, 21.62], [-10.613, 7.272, 21.62], [-7.71, 2.244, 23.658], [-9.646, 5.596, 23.658], [-10.613, 2.802, 23.658], [-11.581, 0.009, 23.658], [-12.549, 6.155, 23.658], [-13.517, 3.361, 23.658], [-14.484, 0.567, 23.658], [-15.452, -2.226, 23.658], [-16.42, 3.92, 23.658], [-17.388, 1.126, 23.658], [-18.356, -1.668, 23.658], [-20.291, 1.685, 23.658]]}, "notes_on_the_results": {"warnings": ["The ceramic's top, from which the height is taken, is at its highest N, and 0.25 Å above the bare face's. Of the atoms in its outer 1 Å, 6 of 10 N have risen by 0.14 to 1.16 Å, 6 of 6 Si have risen by 0.18 to 0.60 Å and 2 of 10 N have sunk by 0.12 to 0.24 Å. The rest have kept their heights within 0.1 Å.", "Relaxed from where they part, the two sides would give 1.16 J/m². The work to part is less, since a side lies lower when it's relaxed as it was first made."]}, "run_times": ["search of a film's placings with PET-MAD (160 atoms): 189 s on 16 vCPUs (AMD EPYC).", "r²SCAN+rVV10 relaxation of a slab, 5 runs (48 to 160 atoms): 60 to 1,881 s each on 16 vCPUs (AMD EPYC, Intel Xeon).", "r²SCAN+rVV10 levels of a slab (160 atoms): 74 s on 16 vCPUs (AMD EPYC)."]}